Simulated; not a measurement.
{"formula": "KMo3O9", "space_group": "C2/m", "property": "the gap and the moments in HISS, a hybrid with two range separations", "method": {"name": "a middle-range hybrid, starting from the crystal as relaxed in r²SCAN+U (U = 2.7 eV on Mo)", "program": "dft", "run_in": "HISS", "in_general": "HISS has exact exchange only at middle range (Lucero et al., 2012). Spin–orbit coupling and zero-point motion are left out. Allowing for those, in our tests it usually beat HSE06 in main-group semiconductors above 1.5 eV (tetrahedral ones mostly within 0.3), copper and silver halides, and wide-gap ionic crystals, though there it stays too narrow. Narrower gaps were too wide, and transition-metal oxides' by up to 3 eV. The DFT code gives the levels and the moments, and our own scripts find the band edges among them.", "caveats": ["The authors of HISS fitted its three parameters partly to the band gaps of a small set of solids, and this crystal may have been among them."]}, "notes": ["The DFT code calculated the crystal as relaxed in r²SCAN+U, with no atom moved and in its magnetic order, in HISS, which has exact exchange only at middle range, on PBE: at most 36%, where two electrons are 0.8 Å apart, and none where they meet or are far apart."], "values": {"band_gap_by_HISS_in_eV": 1.33, "excess_of_the_least_direct_gap_over_the_band_gap_by_HISS_in_eV": 0.03}, "structure": {"cell": {"a": 14.634, "b": 7.666, "c": 6.409, "beta": 92.4}, "sites": [["K", "4i", 0.1909, 0, 0.8391], ["Mo", "4i", 0.3768, 0, 0.3616], ["Mo", "8j", 0.0604, 0.2399, 0.2665], ["O", "4g", 0, 0.2442, 0], ["O", "4i", 0.0374, 0, 0.2942], ["O", "4i", 0.2763, 0, 0.4856], ["O", "4i", 0.3481, 0, 0.102], ["O", "4i", 0.4609, 0, 0.6943], ["O", "8j", 0.0826, 0.2634, 0.5861], ["O", "8j", 0.1702, 0.2348, 0.1993]], "relaxed_in": "r²SCAN+U (U = 2.7 eV on Mo)", "starting_structure": "a measured one from the Crystallography Open Database"}, "notes_on_the_results": {"notes": ["Band gap (HISS): 1.33 eV, indirect, from the zone-boundary point k = (0.5, 0.5, 0) to the zone-boundary point k = (0.5, 0.5, −0.5). The least direct gap is 1.36 eV, at the zone-boundary point k = (0.5, 0.5, 0). r²SCAN+U's own gap is 0.84 eV, and its least direct gap is 0.86 eV. Here k is in the reciprocal axes of the conventional cell.", "Moments in HISS: Mo2 0.18 (0.18 before) μB, with a net moment of 0.00 μB per formula unit."]}, "run_times": {"this_calculation": ["HISS single point with band energies (26 atoms, 30 k-points, bands at 5 k-points, spin-polarised): 14 min on 16 vCPUs (AMD EPYC).", "PBEsol+U single point (26 atoms, 9 k-points, spin-polarised): 10 s on 4 vCPUs (AMD EPYC).", "HISS single point (26 atoms, 30 k-points, spin-polarised): 5.8 min on 16 vCPUs (AMD EPYC).", "Together these used 5.3 vCPU-hours."]}}